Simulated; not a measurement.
{"formula": "Ba5Os3O15Cl", "space_group": "P6_3cm", "property": "dielectric response", "method": {"name": "r²SCAN finite displacements for the vibrations and the Born charges, by forces and Berry phases, and HSE06 perturbation theory for the electronic permittivity, at 0 K, in its magnetic order", "program": "dft", "known_error": "In our tests of this method on magnetic insulators in which HSE06 gave a value, most of them with a U, the electronic permittivity was typically 5% from the measured one (12 crystals, whose mean errors reached 10%), and the static one typically 7% (15, many measured at room temperature, whose mean errors reached 21%), but no tested crystal had a moment on a 4d or 5d metal."}, "notes": ["Perturbation theory here doesn't take r²SCAN with spin, so the electronic permittivity is HSE06's, on the same structure.", "The indices and the reflectance, at normal incidence, hold well below the gap and above the vibrations, and the polarisability is by Clausius and Mossotti's relation. A single permittivity is a mean over directions, and the single index and the reflectance follow from the mean electronic permittivity. The principal indices are listed lowest first, and the birefringence is their spread.", "Tensors have x along a and y in the plane of a and b, and a Born tensor is that of the atom at its site's listed position, with a row for each direction of the field. An element's sites are numbered in the structure's order.", "The listed frequencies are harmonic, at Γ and transverse, with each degenerate set given once. Stability away from Γ wasn't calculated.", "The static permittivity is for a cell that keeps its shape, so it leaves out any part from a piezoelectric strain.", "The values leave out spin–orbit coupling.", "The remaining notes are on the crystal's structure and ground state.", "With spin–orbit coupling a gap in r²SCAN is usually too narrow, so it needn't be nearer the real one than the gap without.", "The magnetic orders were compared without spin–orbit coupling, which is strong on Os, and can change which is lowest.", "r²SCAN can choose the wrong magnetic order, or give one to a crystal that really has none."], "caution": "Some of these results are doubtful; see the notes after them.", "structure": {"cell": {"a": 10.954, "c": 7.853}, "sites": [["Ba", "4b", "1/3", "2/3", 0], ["Ba", "6c", 0.2639, 0, 0.2337], ["Os", "6c", 0.3886, 0, 0.7866], ["Cl", "2a", 0, 0, 0.4538], ["O", "6c", 0.2947, 0, 0.6109], ["O", "12d", 0.13, 0.5527, 0.2555], ["O", "12d", 0.1312, 0.3889, 0.9332]], "relaxed_in": "r²SCAN", "starting_structure": "a calculated one from the Materials Project"}, "values": {"static_permittivity": 10.5, "electronic_permittivity": 3.59, "ionic_permittivity": 6.94, "refractive_index": 1.89, "principal_refractive_indices": [1.857, 1.913, 1.913], "birefringence": 0.056, "reflectance_below_the_gap": 0.096, "electronic_polarisability_Å3_per_formula_unit": 45.1, "static_permittivity_tensor": [[10.7, 0, 0], [0, 10.7, 0], [0, 0, 10.2]], "electronic_permittivity_tensor": [[3.66, 0, 0], [0, 3.66, 0], [0, 0, 3.45]], "born_charges_e": [{"site": "Ba1", "mean": 2.86, "tensor": [[2.89, 0.25, 0], [-0.25, 2.89, 0], [0, 0, 2.82]]}, {"site": "Ba2", "mean": 2.85, "tensor": [[2.94, 0, -0.34], [0, 2.69, 0], [-0.18, 0, 2.91]]}, {"site": "Os", "mean": 3.91, "tensor": [[3.74, 0, -0.57], [0, 4.87, 0], [-1.06, 0, 3.13]]}, {"site": "Cl", "mean": -1.41, "tensor": [[-1.46, 0, 0], [0, -1.46, 0], [0, 0, -1.32]]}, {"site": "O1", "mean": -1.19, "tensor": [[-1.19, 0, -1.0], [0, -0.54, 0], [-0.99, 0, -1.85]]}, {"site": "O2", "mean": -1.75, "tensor": [[-2.93, 0.37, 0.1], [0.17, -1.28, -0.2], [0.51, -0.38, -1.04]]}, {"site": "O3", "mean": -1.75, "tensor": [[-2.36, -0.14, -0.87], [-0.19, -1.13, 0.04], [-0.82, 0.1, -1.78]]}], "infrared_active_frequencies_cm-1": [53, 54, 64, 70, 75, 92, 93, 105, 108, 113, 115, 121, 124, 140, 163, 180, 185, 211, 316, 323, 323, 349, 371, 403, 414, 429, 486, 500, 648, 688, 688, 726, 795, 797, 933, 933], "permittivity_that_each_adds": [0.1, 0.36, 0.0, 0.01, 0.28, 0.76, 0.54, 1.63, 0.37, 0.06, 0.58, 0.26, 0.2, 0.0, 0.37, 0.08, 0.05, 0.04, 0.0, 0.01, 0.01, 0.11, 0.08, 0.31, 0.06, 0.04, 0.0, 0.0, 0.01, 0.12, 0.41, 0.02, 0.01, 0.02, 0.03, 0.02], "other_optical_frequencies_cm-1": [42, 56, 65, 66, 69, 70, 71, 73, 81, 82, 87, 97, 97, 108, 116, 117, 120, 124, 129, 137, 146, 148, 149, 158, 161, 169, 181, 181, 195, 208, 209, 210, 317, 321, 331, 334, 338, 358, 382, 405, 412, 422, 428, 429, 492, 494, 647, 657, 659, 677, 694, 696, 703, 756, 798, 799, 933, 937], "highest_polar_longitudinal_frequency_cm-1": 946}, "ground_state": {"method": "r²SCAN", "program": "dft", "energy_above_hull_meV_per_atom": 0, "magnetic_order": "ferromagnetic", "kind_of_order_is_decided_in_this_method": false}, "notes_on_the_results": {"notes": ["Of the 6.94 that the ions add to the mean permittivity, 1.63 comes from the vibration at 105 cm⁻¹ (kinetic energy 48% Ba, 36% Cl and 10% Os), 0.76 from that at 92 cm⁻¹ (76% Ba and 12% Os) and 0.58 from that at 115 cm⁻¹ (74% Ba and 17% Os). The lowest vibration that adds 0.1 or more is at 53 cm⁻¹ (46% Ba, 29% Os and 24% O), and adds 0.10. The polar vibrations' mean frequency, weighted by what each adds and taken over inverse squares, is 104 cm⁻¹.", "The lowest optical vibration's kinetic energy is 40% Ba, 39% Os and 21% O, and the highest one's 93% O.", "Where the gap without exact exchange is narrow or closed, as it is here, HSE06's electronic permittivity can be far off.", "For comparison, the crystal was relaxed again and calculated wholly in PBEsol, with a U of 2.5 eV on Os. Its volume there is 2.6% smaller. Its gap on the k-mesh is then 1.02 eV. That gives a mean electronic permittivity of 4.31 and a static one of 12.0, with the lowest vibration at 39 cm⁻¹. That relaxation, and any run in PBEsol with phonons or Berry phases, count in this record's times, but not in its values.", "The remaining notes are on the crystal's structure and ground state.", "The magnetic order is undecided, since the lowest states are too close to rank with confidence.", "The ground state's band edges weren't searched for again with spin–orbit coupling, so its gap with that may be too wide.", "Without a U, the gap in r²SCAN of a compound with moments on an open d shell can be several times too narrow."]}, "run_times": {"this_property": ["r²SCAN finite-difference Γ-point phonons with their ground state (48 atoms, 36 k-points, spin-polarised): 16 min on 16 vCPUs (AMD EPYC).", "r²SCAN single point with Berry-phase polarisation, 29 runs (48 atoms, 80 k-points, spin-polarised): 67 s to 7.8 min each on 16 vCPUs, summing to 92 min.", "HSE06 single point (48 atoms, 12 k-points, spin-polarised): 2.2 min on 16 vCPUs (AMD EPYC).", "HSE06 DFPT permittivity and Born charges with their ground state (48 atoms, 12 k-points, further k-points of its own for the field's response, spin-polarised): 30 min on 32 vCPUs (Intel Xeon).", "PBEsol+U single point, 2 runs (48 atoms, 3×3×3 k-mesh, spin-polarised): 52 to 73 s each on 4 vCPUs (Intel Xeon).", "PBEsol+U single point (48 atoms, 80 k-points, spin-polarised): 55 s on 16 vCPUs (Intel Xeon).", "PBEsol+U search for the lowest filling of the orbitals (48 atoms, 2×2×2 k-mesh, spin-polarised, light settings): 48 s on 4 vCPUs (Intel Xeon).", "PBEsol+U relaxation (48 atoms, 3×3×3 k-mesh, spin-polarised, 7 steps): 93 s on 16 vCPUs (Intel Xeon).", "PBEsol+U single point with band energies, 2 runs (48 atoms, 80 k-points, spin-polarised): 57 s (bands at 24 k-points) and 86 s (bands at 17 k-points) on 16 vCPUs (Intel Xeon).", "PBEsol+U DFPT Γ-point phonons, permittivity and Born charges with their ground state (48 atoms, 36 k-points, further k-points of its own for the field's response, spin-polarised): 23 min on 16 vCPUs (Intel Xeon).", "Together these used 53 vCPU-hours."]}}